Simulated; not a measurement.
{"formula": "BiB2O4F", "space_group": "P3_2", "property": "point defect", "of": {"defect": "Sn on Bi's site"}, "method": {"name": "r²SCAN supercell at one k-point, searched from several starting structures in PBEsol, relaxed in VASP, given its energies by single points in our DFT code, corrected for its size, and set against HSE06's band edges", "program": "VASP 6.6.1 for the supercells' structures, with our DFT code for their energies, our DFT code for the band edges and the permittivity, and pydefect 0.10.1 for the correction", "known_error": "Twenty donors' levels were 0.15 eV from measured ones on average, but the seven deeper than 0.1 eV were 0.4 off and the worst 1.4; formation energies were 0.5 eV off for Schottky and Frenkel pairs, nearly all in halides, and a like calculation of neutral oxygen vacancies was 0.8 eV off. All those tests but the oxygen vacancies' had VASP's energies for the supercells, and not our DFT code's. The cells weren't relaxed again in our DFT code, which would usually change the energies only slightly. A capture's relaxation and emission peak are more sensitive to that."}, "notes": ["Charges from +1 to −1 were calculated, in a supercell of 72 atoms whose images lie 9.3 Å apart. There, at one mean-value k-point, away from Γ, VASP relaxed ten defect structures with PBEsol, and then, with r²SCAN, the best at each charge that the defect held. A relaxation stops, often at its first step in the second functional, once it is predicted to gain under 4 meV more in the first or 8 meV in the second, and that gain is counted. One that runs out of steps may have up to 50 meV left. The size correction (after Kumagai and Oba) uses a static permittivity of 12.3 to 14.9 by axis.", "Only the nearest neighbours are listed, so longer bonds may be left out. In such a compound of Bi, HSE06's gap may be too wide as well as too narrow, and the levels' depths err with it. The edges' error also passes into the formation energies of charged states, and of those with a shallow or localised carrier.", "The remaining notes are on the crystal's structure and ground state.", "With spin–orbit coupling a gap in r²SCAN is usually too narrow, so it needn't be nearer the real one than the gap without."], "values": {"host_band_gap_eV": 5.95, "stable_charges": [1, -1], "transition_levels": [{"charges": "+1/-1", "above_valence_band_eV": 2.85, "below_conduction_band_eV": 3.1}], "formation_energy_with_fermi_level_at_valence_band_top_eV": {"+1": -1.81, "0": 1.22, "-1": 3.88}, "formation_energy_with_fermi_level_in_mid_gap_eV": 0.91, "growth_for_these_energies": {"favours_the_defect": "most", "chemical_potentials_from_elements_at_0_K_eV": {"Sn": -0.83, "Bi": -0.56}, "in_equilibrium_with": ["solid B₂O₃ from the Materials Project", "solid SnO₂ from the Materials Project", "solid SnB₂O₃F₂ from OQMD"]}, "capture_of_a_carrier": {"charge_before": 0, "captures": "electron", "zero_phonon_line_eV": 3.29, "relaxation_energy_eV": 1.37, "mean_phonon_energy_meV": 72, "huang_rhys_factor": 19.0, "classical_barrier_to_nonradiative_capture_eV": 0.67, "emission_peak_if_radiative_eV": 1.92, "emission_width_at_300_K_eV": 0.79}}, "structure": {"cell": {"a": 6.722, "c": 6.47}, "sites": [["Bi", "3a", 0.0393, 0.4331, 0], ["B", "3a", 0.017, 0.3965, 0.4506], ["B", "3a", 0.0237, 0.9035, 0.0018], ["O", "3a", 0.0375, 0.0946, 0.886], ["O", "3a", 0.149, 0.5914, 0.3149], ["O", "3a", 0.1529, 0.3528, 0.6007], ["O", "3a", 0.3108, 0.1089, 0.6404], ["F", "3a", 0.5763, 0.1445, 0.9025]], "relaxed_in": "r²SCAN", "starting_structure": "a measured one from the Crystallography Open Database"}, "ground_state": {"method": "r²SCAN", "program": "our DFT code", "energy_above_hull_meV_per_atom": 0, "magnetic_order": "none"}, "notes_on_the_results": {"notes": ["Aligned by the mean electrostatic potential, HSE06's valence-band top lies 0.77 eV below r²SCAN's, and its conduction-band bottom 0.26 eV above r²SCAN's, whose gap is 4.92 eV with the supercell's settings. These values leave out spin–orbit coupling, which narrows the ground state's gap by 0.91 eV. Unless it is said below, a deep level stays put while those edges move, so its depth changes by that edge's shift.", "The formation energies and levels are from single points in our DFT code with r²SCAN, at the same k-point, on the structures that VASP relaxed: the perfect cell's and the defect's at charges of +1, 0 and −1. The elements' energies are our DFT code's too, as the chemical potentials are. The structures, the spins, the orbitals that decide which states count and the relaxation that follows a capture are VASP's. So are r²SCAN's own gap and band edges above, and the energy by which the perfect crystal traps a carrier, which therefore compares only roughly with the energies here.", "The level (+1/−1) takes more than one electron at once (negative U), and there the charge 0 lies 0.19 eV higher.", "At a charge of −1, it has 5 O at 2.23 to 2.55 Å, where Bi had 5 O at 2.19 to 2.47 Å. At a charge of +1, it has 1 F at 1.94 Å and 5 O at 2.00 to 2.41 Å, where Bi had 5 O at 2.19 to 2.47 Å, and lies 0.4 Å off the site, and one F atom has moved 1.1 Å towards the defect's site.", "At a charge of 0 the defect can capture an electron from the conduction-band bottom, which frees 3.29 eV. The atoms then move, by 4.3 amu^½ Å in mass-weighted distance, and give 1.37 eV to phonons, so the emission peaks at 1.92 eV. Of that relaxation, 0.45 eV is the correction for the cell's size, mostly for the ions' polarisation beyond it. The motion and its forces are only those within the cell. By the forces that set off that motion, the phonons' mean energy is 72 meV, and so the Huang–Rhys factor is 19. That makes the band 0.74 eV wide at half its height in the cold, and 0.79 eV at 300 K. The two states' parabolas cross 0.67 eV up, which is the classical barrier to capture without light. Any error in HSE06's gap passes into these energies. This capture is at the level (0/−1), 2.66 eV above the valence-band top and 3.29 eV below the conduction-band bottom. That isn't among the levels above, since the state at a charge of 0 misses being stable by 0.19 eV where it comes nearest. In that state, with one unpaired electron and 52% of the atoms' spin on one Sn, it has 5 O at 2.05 to 2.45 Å, where Bi had 5 O at 2.19 to 2.47 Å. Stiff modes rule the phonons' mean energy, so the Huang–Rhys factor is a lower bound. The electron is taken from its band's edge, though by this method it first traps itself in this crystal, by 1.07 eV, which would lower the zero-phonon line by as much. In our tests in GaN, this method's emission peaks were 0.15 to 0.9 eV too low.", "F₂ and O₂ are taken as no richer than at 1000 K and 1 bar, and all else is at 0 K. With the Fermi level less than 1.81 eV above the valence-band top, or less than 2.07 eV below the conduction-band bottom, its energy is below zero, so it would form until it had pushed the Fermi level back.", "The remaining notes are on the crystal's structure and ground state.", "Without spin–orbit coupling, a wide gap in r²SCAN of an oxide of Bi is typically within about 10% of the measured edge of absorption."]}, "run_times": {"this_property": ["Our DFT code, r²SCAN single point, 5 runs: from 18 s (24 atoms, 4×4×4 k-mesh) to 85 s (72 atoms, 1 k-point, spin-polarised) on 4 vCPUs, summing to 4.0 min.", "Our DFT code, HSE06 single point with band energies (24 atoms, 3×3×3 k-mesh, bands at 4 k-points): 93 s on 16 vCPUs (AMD EPYC).", "Our DFT code, r²SCAN single point with band energies (24 atoms, 96 k-points, bands at 4 k-points): 23 s on 4 vCPUs (AMD EPYC).", "Our DFT code, r²SCAN DFPT Γ-point phonons, permittivity and Born charges with their ground state (24 atoms, 4×4×4 k-mesh, further k-points of its own for the field's response): 48 s on 16 vCPUs (AMD EPYC).", "pydefect, finite-size charge corrections, 11 runs: 2 to 3 s each on 4 vCPUs (AMD EPYC), summing to 29 s.", "Its runs, timed or not, include those on the perfect crystal, and any on an element, but not those behind its hull of competing phases."]}}